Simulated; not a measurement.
{"formula": "Ti2FeIn", "space_group": "P4/mmm", "property": "electric field gradients and quadrupole couplings", "method": {"name": "r²SCAN", "program": "dft", "known_error": "In our tests on 74 crystals, none a known magnet or with a U, 83 quadrupole couplings lay typically 10% from the measured ones, but small ones can be far off, and in four salts with nearly degenerate d orbitals Fe's Mössbauer splittings were mostly 1.6 to 3 times too large."}, "notes": ["The gradients are for atoms at rest. Vzz is the tensor's principal value of largest size. A coupling is the size of eQVzz/h, for the isotope's tabulated quadrupole moment Q (Stone, IAEA, INDC(NDS)-0833, 2021).", "Spin–orbit coupling is left out, which can move the gradients at and beside In. In our tests it moved some heavy elements' by next to nothing, and Bi's in Bi₂Se₃ by over half.", "The gradients are those of the magnetic state, whose order, uneven filling of the orbitals or slight distortion can give a site a gradient or an asymmetry that the structure's symmetry forbids. Where it makes a site's atoms differ, the largest is given. An NQR line leaves out the hyperfine field of that order, which would split it.", "The remaining notes are on the crystal's structure and ground state.", "r²SCAN puts the magnetic metals Cr, Fe and Co too low in energy beside many of their compounds, so one that has been made can seem unstable, most of all where that element is among its competing phases.", "r²SCAN can give a metal moments that are too large, or that the real one lacks, and can choose the wrong order."], "caution": "Some of these results are doubtful; see the notes after them.", "values": {"sites": {"Ti": {"Vzz_1e21_V_per_m2": 0.82, "asymmetry": 0.0, "isotope": "49Ti", "quadrupole_coupling_size_MHz": 4.92, "highest_NQR_line_MHz": 1.05}, "Fe": {"Vzz_1e21_V_per_m2": 1.86, "asymmetry": 0.0}, "In": {"Vzz_1e21_V_per_m2": -5.03, "asymmetry": 0.0, "Vzz_axis": "along c", "isotope": "115In", "quadrupole_coupling_size_MHz": 93.9, "highest_NQR_line_MHz": 15.7}}}, "structure": {"cell": {"a": 3.151, "c": 6.631}, "sites": [["Ti", "2g", 0, 0, 0.2074], ["Fe", "1c", 0.5, 0.5, 0], ["In", "1d", 0.5, 0.5, 0.5]], "relaxed_in": "r²SCAN", "starting_structure": "a calculated one from the Alexandria database"}, "ground_state": {"method": "r²SCAN", "program": "dft", "energy_above_hull_meV_per_atom": 20, "magnetic_order": "antiferromagnetic"}, "notes_on_the_results": {"notes": ["By Löwdin's projections, In's p orbital along the axis of Vzz holds 1.02 electrons, and the two across it 0.84 each on average. These counts move charge from anions to cations, so they compare only between sites with like neighbours, and to about 0.03 electron. In our tests an imbalance of under 0.2 electron followed the gradient poorly.", "At Ti and Fe, a coarser mesh of k-points may change the gradient by up to a quarter, or by 0.04 × 10²¹ V/m² where it is small.", "The remaining notes are on the crystal's structure and ground state.", "The crystal's relaxation moved far from the starting structure."]}, "run_times": {"this_property": ["r²SCAN single point with electric field gradients, 2 runs (8 atoms, spin-polarised): 21 s (1,452 k-points) and 32 s (3,240 k-points) on 16 vCPUs (AMD EPYC).", "r²SCAN single point (8 atoms, 1,734 k-points, spin-polarised): 23 s on 16 vCPUs (AMD EPYC).", "Together these used 20 vCPU-minutes."]}}